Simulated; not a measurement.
{"formula": "BaFeSi4O10", "space_group": "P4/ncc", "property": "relaxed structure and ground state", "method": {"name": "optB86b-vdW", "program": "VASP 6.6.1", "in_general": "The crystal is relaxed with density functional theory in VASP, a plane-wave PAW code, using optB86b-vdW, a nonlocal van der Waals functional, with spin. DFT starts from a learned potential's guess (PET-MAD or PET-OMat) where that lies near the starting structure, and from the starting structure too where the guess goes far. A few collinear magnetic orders are tried wherever a moment survives, and the relaxation keeps the starting symmetry unless such an order lowers it. All this is at 0 K, for perfectly ordered crystals, without zero-point energy, spin–orbit coupling or a Hubbard U. VASP gives the energies, forces and stresses, and our own optimiser moves the atoms and the cell, with the stress corrected for the finite cutoff.", "caveats": ["This functional's exchange is a GGA's, which makes a magnetic insulator's gap far too narrow, or closes it. In our test rev-vdW-DF2 gave NiCl₂ 1.0 eV, where HSE06 gave 4.2."]}, "notes": ["This functional's exchange is a GGA's, which makes a magnetic insulator's gap far too narrow, or closes it. In our test rev-vdW-DF2 gave NiCl₂ 1.0 eV, where HSE06 gave 4.2."], "structure": {"origin_choice": 2, "cell": {"a": 7.552, "c": 16.203}, "sites": [["Ba", "4b", 0.75, 0.25, 0], ["Fe", "4c", 0.25, 0.25, 0.0901], ["Si", "16g", 0.0158, 0.0661, 0.3463], ["O", "8f", 0.5302, 0.4698, 0.25], ["O", "16g", 0.0008, 0.2195, 0.8646], ["O", "16g", 0.0242, 0.117, 0.0891]], "relaxed_in": "optB86b-vdW", "starting_structure": "a measured one from the Crystallography Open Database", "before_relaxation": {"space_group": "P4/ncc", "origin_choice": 2, "cell": {"a": 7.516, "c": 16.077}, "sites": [["Ba", "4b", 0.75, 0.25, 0], ["Fe", "4c", 0.25, 0.25, 0.092], ["Si", "16g", 0.0191, 0.0646, 0.3452], ["O", "8f", 0.5258, 0.4742, 0.25], ["O", "16g", 0.0025, 0.2223, 0.8623], ["O", "16g", 0.0254, 0.1085, 0.09]]}}, "values": {"volume_Å3_per_atom": 14.44, "density_g_per_cm3": 3.35, "band_gap_eV": 1.24, "least_direct_gap_eV": 1.24, "magnetic_order": "antiferromagnetic", "net_spin_moment_μB_per_formula_unit": 0.0, "largest_atomic_spin_moment_μB": 3.32}, "measured": ["Measured at an unlisted temperature: a = 7.516 Å and c = 16.077 Å (Hazen and Burnham, American Mineralogist 59, 1166, 1974; COD 9000418). The relaxed volume is 1.8% larger. In the measured cell, the relaxed fractional coordinates put every atom within 0.07 Å of its measured place."], "notes_on_the_results": {"notes": ["Relaxed BaFeSi₄O₁₀: space group P4/ncc, 64 atoms in the primitive cell, 14.44 Å³ per atom, 3.35 g/cm³", "Neighbours: Ba has 8 O (4 at 2.72 and 4 at 2.91 Å) [4 more O at 3.56 Å]. Fe has 4 O at 1.98 Å [FeO₄ square]. Si has 4 O at 1.60 to 1.65 Å [SiO₄ tetrahedron, angles 105 to 115°]. O1 has 2 Si at 1.62 Å (176° apart). O2 has 2 Si at 1.64 and 1.65 Å (150° apart) and 1 Ba at 2.91 Å. O3 has 1 Si at 1.60 Å, 1 Fe at 1.98 Å (Si–O–Fe 133°) and 1 Ba at 2.72 Å. The shortest Si–Si distance is 3.18 Å, Fe–Si 3.29 Å and Ba–Si 3.49 Å.", "Elemental Fe couldn't be calculated in optB86b-vdW, so there is no formation energy.", "Magnetism: undecided, since the lowest states are too close to rank with confidence. One has a net moment of 4.0 μB per formula unit, and the results here are for another, which is antiferromagnetic, with no net moment. Spins are parallel out to 6.09 Å, and opposed in all of the Fe–Fe pairs at 7.44 Å and in none at 7.55 Å. The spins form (001) layers 2.9 to 5.2 Å apart, two up and two down. The moments within atomic spheres, whose radii are about 0.4 of each atom's shortest bond and so grow with it, are Fe ±3.32, O3 ±0.06 μB. With these spins parallel, the net moment is 4.00 μB per formula unit, which counts the spin outside the spheres too. A doubled cell would be over our limit of 80 atoms, so spins that are one cell apart were parallel in every start.", "This is the lowest state found from five collinear starts. On the structure relaxed from parallel spins, rougher runs with fewer k-points give the states these energies in meV per Fe, by the share of Fe–Fe pairs that are opposed: this order (none at 6.09 Å and all at 7.44 Å), −0.1; parallel, 0; all at 6.09 Å and all at 7.44 Å, 0.0; all at 6.09 Å and none at 7.44 Å, +0.1. With the full k-points, and relaxed only where that promised a gain, this state lies 0.1 meV per Fe below parallel spins. Relaxing this order promised next to no gain, so its structure is the one to which the parallel start relaxed. The list leaves out the state without moments, which lies at +1830.", "Band gap (optB86b-vdW): 1.24 eV, direct, at a point near k = (0.37, 0.21, 0.25). The valence bands are as high at M, to within 0.01 eV. The conduction bands are as low at X, to within 0.01 eV. Here k is in the reciprocal axes of the conventional cell."]}, "run_times": {"this_calculation": ["The learned potential PET-OMat, first guess at the structure, which DFT may not use (64 atoms): 10 s on 4 vCPUs (AMD EPYC).", "VASP, optB86b-vdW single point, 8 runs (64 atoms): from 2.9 min (8 k-points, light settings) to 25 min (32 k-points, spin-polarised) on 32 vCPUs, summing to 86 min.", "The learned potential PET-OMat, finite-difference Hessian to precondition DFT's relaxation (64 atoms): 21 s on 4 vCPUs (AMD EPYC).", "VASP, optB86b-vdW relaxation (64 atoms, 8 k-points, spin-polarised, 6 steps): 48 min on 32 vCPUs (AMD EPYC).", "VASP, optB86b-vdW single point with band energies (64 atoms, 32 k-points, bands at 57 k-points, spin-polarised): 2.1 h on 32 vCPUs (Intel Xeon).", "Together these used 138 vCPU-hours."]}}